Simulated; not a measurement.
{"formula": "LaPdGeSi2", "space_group": "I4mm", "property": "Bader charges", "method": {"name": "r²SCAN, with Bader's analysis of the density", "program": "our DFT code", "known_error": "In our tests on over 100 crystals, our DFT code's and VASP's mean charges of an element differed by 0.01 e in the median, and by about 0.3 e at most, in perchlorates, where our DFT code's match a calculation with all the electrons."}, "notes": ["A Bader charge is not an oxidation state: in a salt it's usually smaller, and in an alloy it also counts how the atoms share the space.", "Our own script averages the atoms' charges, and gives any maximum of the density on a bond between two like atoms of a non-metal or metalloid to those atoms.", "Electrons between the atoms, as in an electride, count as an atom's unless the density has a maximum there."], "structure": {"cell": {"a": 4.405, "c": 9.837}, "sites": [["La", "2a", 0, 0, 0], ["Pd", "2a", 0, 0, 0.3426], ["Ge", "2a", 0, 0, 0.599], ["Si", "4b", 0, 0.5, 0.2398]], "relaxed_in": "r²SCAN", "starting_structure": "a calculated one from the Open Quantum Materials Database"}, "values": {"mean_charges_e": {"La": 1.57, "Pd": -1.11, "Ge": -0.53, "Si": 0.04}, "mean_basin_volumes_Å3": {"La": 21.4, "Pd": 20.6, "Ge": 19.8, "Si": 16.8}}, "ground_state": {"method": "r²SCAN", "program": "our DFT code", "energy_above_hull_meV_per_atom": 37, "magnetic_order": "none"}, "run_times": {"this_property": ["Our DFT code, r²SCAN single point with Bader charges (5 atoms, 972 k-points): 18 s on 4 vCPUs (AMD EPYC)."]}}